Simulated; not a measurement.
{"formula": "CsTlTiCl6", "space_group": "P312", "property": "refractive index and optical absorption", "method": {"name": "r²SCAN+rVV10 by independent particles, moved to HSE06's gap, without excitons, local fields, phonons or spin–orbit coupling", "program": "dft", "known_error": "In our tests on 54 crystals with direct gaps over 1.2 eV, it missed the refractive index measured below the gap by 3% on average, while Abbe numbers were about a quarter too high, and absorption near the edge was often only half the measured."}, "notes": ["If p, d or f levels of Tl form a band edge, spin–orbit coupling mixes them, which can brighten a weak or forbidden transition, though not one that parity forbids, and can shrink the spread between polarisations.", "The onsets share the error of HSE06's gap. We have no test on such crystals, and in our tests on other compounds of early transition metals HSE06 was usually wider than the measured gap, mostly an edge of absorption, by 0.4 to 1.0 eV.", "In our tests on five halides of Tl or Pb, HSE06's gap with the coupling was 0.4 to 1.0 eV narrower than the measured one.", "Coordinates of k are in the reciprocal axes of the conventional cell.", "The remaining notes are on the crystal's structure and ground state.", "The gap of a halide in r²SCAN+rVV10 is typically 25 to 35% too narrow, by our tests."], "caution": "Some of these results are doubtful; see the notes after them.", "values": {"refractive_index_at_long_wavelengths": 1.88, "electronic_permittivity": 3.53, "refractive_index_at_589_nm": 2.02, "refractive_index_at_589_nm_by_polarisation": {"across c": 2.1, "along c": 1.87}, "birefringence_at_long_wavelengths": 0.126, "birefringence_at_589_nm": 0.228, "abbe_number": 5.4, "onset_of_direct_absorption_at_1_per_μm_eV": 3.0, "onset_above_band_gap_eV": 0.06, "onset_of_direct_absorption_at_10_per_μm_eV": 3.01, "direct_absorption_at_589_nm_per_μm": 0, "efficiency_of_an_ideal_solar_cell_0.5_μm_thick_by_direct_absorption_percent": 3.8}, "structure": {"cell": {"a": 7.476, "c": 6.44}, "sites": [["Cs", "1a", 0, 0, 0], ["Tl", "1d", "1/3", "2/3", 0.5], ["Ti", "1f", "2/3", "1/3", 0.5], ["Cl", "6l", 0.4135, 0.0745, 0.7121]], "relaxed_in": "r²SCAN+rVV10", "starting_structure": "a calculated one from the Alexandria database"}, "ground_state": {"method": "r²SCAN+rVV10", "program": "dft", "energy_above_hull_meV_per_atom": 112, "magnetic_order": "none"}, "notes_on_the_results": {"notes": ["Every transition is moved up by 0.81 eV, which makes the least direct gap 3.00 eV, as in HSE06. The band gap in HSE06 is 2.94 eV, and without phonons nothing is absorbed between the two.", "The transition across r²SCAN+rVV10's least direct gap, at a point near k = (0.33, 0.33, 0.33), is weak: its Kane energy 2|p|²/m is 0.31 eV, as a mean over polarisations (0.47 across c and 0.00 along c). No transition at that point up to 3.0 eV higher has a mean Kane energy of 1 eV. But absorption is strong just above that gap, so the transition across the least direct gap doesn't describe the edge.", "Some polarisation reaches 1 per μm at 3.00 eV, but from 3.39 to 3.55 eV none does, and only at 3.57 eV do they all. By axis, it is first reached at 3.00 eV across c and 3.56 eV along c. In between, the strongest absorption falls back to 0.00 per μm, at 3.49 eV.", "Up to 10 eV, the mean ε₂, smoothed by 0.1 eV, has 5 peaks, of which the lowest in energy and the most prominent are 6.7 at 3.1 eV, 4.0 at 4.3 eV, 3.0 at 5.9 eV and 7.4 at 7.2 eV.", "Sunlight (AM1.5G) offers 2.2 mA/cm² above the band gap of 2.94 eV, of which a film 500 nm thick on a mirror, with no reflection at its front, absorbs 1.6 by direct transitions. With only the radiative loss of a perfect absorber with that gap, a film's efficiency would be 3.8%.", "A weaker band lies below the main absorption, and the onset at 1 per μm may be either's."]}, "run_times": {"this_property": ["HSE06 single point with band energies (9 atoms, 36 k-points, bands at 5 k-points): 26 s on 16 vCPUs (Intel Xeon).", "r²SCAN+rVV10 single point with independent-particle optics (9 atoms, 80 k-points, 97 bands, k·p interpolation between the k-points): 48 s on 4 vCPUs (Intel Xeon).", "r²SCAN+rVV10 single point with independent-particle optics (9 atoms, 80 k-points, 1 k-point for the optics, 24 empty bands): 32 s on 4 vCPUs (Intel Xeon).", "Together these used 12 vCPU-minutes."]}}